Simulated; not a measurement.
{"formula": "NbPd6Zn", "space_group": "P4/mmm", "property": "Bader charges", "method": {"name": "r²SCAN, with Bader's analysis of the density", "program": "our DFT code", "known_error": "In our tests on over 100 crystals, our DFT code's and VASP's mean charges of an element differed by 0.01 e in the median, and by about 0.3 e at most, in perchlorates, where our DFT code's match a calculation with all the electrons."}, "notes": ["Sites are numbered by element in the order of the structure's list, and are given only where an element's atoms differ by 0.05 e or more.", "A Bader charge is not an oxidation state: in a salt it's usually smaller, and in an alloy it also counts how the atoms share the space.", "Our own script averages the atoms' charges, and gives any maximum of the density on a bond between two like atoms of a non-metal or metalloid to those atoms.", "Electrons between the atoms, as in an electride, count as an atom's unless the density has a maximum there."], "structure": {"cell": {"a": 3.926, "c": 7.736}, "sites": [["Nb", "1a", 0, 0, 0], ["Pd", "1c", 0.5, 0.5, 0], ["Pd", "1d", 0.5, 0.5, 0.5], ["Pd", "4i", 0, 0.5, 0.2479], ["Zn", "1b", 0, 0, 0.5]], "relaxed_in": "r²SCAN", "starting_structure": "a calculated one from the Alexandria database"}, "values": {"mean_charges_e": {"Nb": 1.57, "Pd": -0.35, "Zn": 0.52}, "charges_of_unlike_sites_e": {"Pd1": -0.44, "Pd2": -0.24, "Pd3": -0.35}, "mean_basin_volumes_Å3": {"Nb": 12.4, "Pd": 15.9, "Zn": 11.7}}, "ground_state": {"method": "r²SCAN", "program": "our DFT code", "energy_above_hull_meV_per_atom": 0, "magnetic_order": "none"}, "run_times": {"this_property": ["Our DFT code, r²SCAN single point with Bader charges (8 atoms, 810 k-points): 31 s on 4 vCPUs (AMD EPYC)."]}}